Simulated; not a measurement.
{"formula": "MnPa4O10", "space_group": "I4/m", "property": "magnetic ground state among collinear orders", "method": {"name": "r²SCAN", "program": "dft", "known_error": "On compounds of Ce, Yb and the actinides in our tests, it told rightly whether a magnet has a net moment or is an antiferromagnet in 29 of 41, and gave moments to 30 of 43 that have no magnetic order. Its competing phases and elements may have used any of our builds. Put on one zero, their energies agreed within 0.13 meV per atom in nine of ten, but about one magnetic run in fifty ended in another state."}, "notes": ["The moments are spins alone, and a site's is that within a sphere whose radius is about 0.4 of its atom's shortest bond.", "A label such as O2 counts that element's sites, in the structure's order.", "The values with spin–orbit coupling rest on a further run, with no atom moved and the spins started along c. All the others leave it out.", "Few compounds of Pa have been made, so a missing competing phase is likelier than usual.", "A partly filled 5f shell has several states in r²SCAN, and a calculation can end in one that is up to 0.1 eV per atom above the lowest, with another gap and another ranking of the magnetic orders.", "The moments on protactinium are the spins alone, without the orbital moment, which opposes the spin and is usually as large or larger. The real moments on protactinium, and their order, may be quite different, or they may vanish.", "In our tests r²SCAN made most magnetic metals' net moments too large, a few by over half. A weak moment can be several times too large, and even a large one may not be real.", "Without a U, r²SCAN can turn an insulating oxide or halide with moments into a metal."], "caution": "Some of these results are doubtful; see the notes after them.", "structure": {"cell": {"a": 8.511, "c": 5.379}, "sites": [["Mn", "2a", 0, 0, 0], ["Pa", "8h", 0.2041, 0.3982, 0], ["O", "4d", 0, 0.5, 0.25], ["O", "16i", 0.1008, 0.2041, 0.2541]], "relaxed_in": "r²SCAN", "starting_structure": "a calculated one from the Alexandria database"}, "values": {"magnetic_order": "ferrimagnetic", "kind_of_order_is_decided_in_this_method": true, "net_moment_μB_per_formula_unit": 3.0, "magnetisation_T": 0.18, "site_moments_μB": {"Mn": 4.4, "Pa": -0.37, "O2": 0.03}, "spin_polarisation_at_fermi_level_percent": -99, "whole_band_gap_of_the_insulating_spin_eV": 2.8, "with_spin_orbit": {"sizes_of_spin_moments_μB": {"Mn": 4.4, "Pa": 0.26}, "net_spin_moment_μB_per_formula_unit": 3.55}, "without_it_on_the_same_k_points": {"sizes_of_spin_moments_μB": {"Mn": 4.4, "Pa": 0.37}, "net_spin_moment_μB_per_formula_unit": 3.0}, "list_of_orders": [{"order": "the ground state's order (spins opposed in none of the Pa–Pa pairs at 3.77 Å, all of the Mn–Pa pairs at 3.79 Å, none of the Pa–Pa pairs at 3.88 Å and none of the Mn–Mn pairs at 6.60 Å)", "energy_meV_per_magnetic_atom": -10.0}, {"order": "parallel spins", "energy_meV_per_magnetic_atom": 0}, {"order": "spins opposed in half of the Pa–Pa pairs at 3.77 Å, all of the Mn–Pa pairs at 3.79 Å, none of the Pa–Pa pairs at 3.88 Å and all of the Mn–Mn pairs at 6.60 Å", "energy_meV_per_magnetic_atom": 5.0}]}, "ground_state": {"method": "r²SCAN", "program": "dft", "energy_above_hull_meV_per_atom": 0}, "notes_on_the_results": {"notes": ["By their coarse meshes of k-points, the list's energies can be several meV off.", "The polarisation is averaged over about 0.1 eV, and is negative since it favours the minority spin.", "Spins are parallel out to 3.77 Å, and opposed in all of the Mn–Pa pairs at 3.78 Å and in all at 3.81 Å.", "This is the lowest state found from ten collinear starts. The list's distances and energies, per Mn or Pa atom, are from rougher runs with fewer k-points, on the structure relaxed from parallel spins. With the two compared states relaxed and with the full k-points, this state lies 10.3 meV per Mn or Pa atom below parallel spins. The list leaves out further states, from +7.5 up.", "The ground state's Fermi level lies about 0.4 eV above a gap of about 2.3 eV, with 2 electrons between them for every 15 atoms. It is a half-metal, with its gap in the majority spin. r²SCAN puts the filled 5f levels of protactinium too high and the empty ones too low, which can close a gap, and then makes its magnetic order and spin polarisation unreliable.", "Spin–orbit coupling takes the ground state's density of states at the Fermi level from 0.40 to 0.57 per eV per atom. So large a change may come from a sharp peak, and is then unreliable."]}}